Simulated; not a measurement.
{"property": "migration barrier of a dopant or an impurity", "host": "BN", "host_structure": "zinc-blende", "guest": "Ti", "defect": "interstitial Ti", "charge": 2, "unpaired_electrons": 0, "choice_of_charge": "A rough first look in r²SCAN tried the charges +4, +3 and +2. This one was taken as the lowest of those over part of the gap. It needn't be the stable one at a given Fermi level.", "definition": "The highest point of the lowest path that was found on which the guest can travel without end in at least one direction, counted from the defect's lowest form (a form is a relaxed local minimum), at a fixed charge and spin. As for diffusion in equilibrium, the path needn't pass through that form, though a guest that starts there has to get out of it first. The guest may take a host atom's site while that atom stays beside it (within 3.3 Å for the lowest form, unless the path has a lower one, and about 4.7 Å on the way, or 0.3 Å more in the larger cell). It leaves out the energy to form the defect, and any trapping at others.", "method": "Plane-wave PAW DFT in our DFT code, on the host's r²SCAN lattice, with the supercell fixed and all atoms free. Forms were relaxed from many starts and joined by climbing-image elastic bands, in r²SCAN at 420 eV, in 128 sites with one mean-value k-point. The search then went on from its low forms and hops in 432 sites with the Γ point. In all it took 127 relaxations and 113 bands in r²SCAN. r²SCAN's barrier is from single points on the deciding structures, at 520 eV with one mean-value k-point. HSE06's adds to each of those the change from r²SCAN to HSE06 in the 128-site cell, where both relaxed the forms and the bands. HSE06 had no search of its own. The barrier has no spin polarisation. Single points at 420 eV, with the searches' k-points, then tested the lowest form and the highest saddle against r²SCAN's triplet and, if that lay under 2.5 eV above, against a start with opposite spins. Warnings about magnetism can come from those. A charged cell has a uniform background, and no correction, which would nearly cancel in a barrier. There is no zero-point, thermal, spin–orbit or added dispersion term.", "known_errors": "Against measured barriers of interstitials, r²SCAN missed 13 in covalent semiconductors, mostly silicon, by 0.11 eV on average (at worst 0.75 too low); 5 of H, Li and He in TiO₂, SnO₂ and In₂O₃ by 0.42 eV on average (at worst 1.15 too low); and 10 loosely measured ones, most in nitrides, by 0.43 eV on average (at worst 1.15 too low). HSE06 did about as well. None was of a halogen or in HfO₂, ZrO₂ or Al₂O₃, and a measured barrier can include trapping or be along a harder direction. The search can miss a lower form or path. A second one, with other random starts and twice the effort, moved 3 of 97 barriers by over 0.1 eV. VASP, on the same structures, came within 0.02 eV of 18 r²SCAN barriers of closed-shell defects in hosts with a gap, on average, and 0.11 at worst.", "migration_barrier_eV": {"r2SCAN": 1.13, "HSE06": 1.13}, "r2SCAN_barrier_is_for_travel": "in all three dimensions", "directions": {"about": "These are r²SCAN's as relaxed, and those by extent count from form A. Directions and planes are in the conventional cell, and stand for their equivalents, which together may span more dimensions than one path does. All but the lowest had a lighter search, and so are upper bounds.", "r2SCAN_barriers_by_extent_of_travel_eV": {"in all three dimensions": 1.15}, "if_it_never_rests_on_a_host_site": {"r2SCAN_barrier_eV": 1.14, "from_a_form_whose_r2SCAN_energy_is_eV": 0.0, "which_is": "Ti between the sites. Nearest to the guest are 1 N at 1.65 Å, 2 B at 1.82 Å and 4 N at 2.03 Å."}}, "path": {"about": "Structures and energies here are r²SCAN's as relaxed, before the final single points, and energies count from form A. A letter stands for all of a form's copies by symmetry, and a hop may be taken either way. Up to five of the lowest forms are listed, with those on the path. Other atoms than those named may lie well off their sites.", "forms": {"A": {"r2SCAN_energy_eV": 0.0, "is": "Ti on a site of B, with a displaced B atom 2.1 Å from it. Nearest to the guest are 4 N at 1.82 to 1.90 Å and 1 B at 2.15 Å."}, "B": {"r2SCAN_energy_eV": 0.0, "is": "Ti between the sites. Nearest to the guest are 1 N at 1.65 Å, 2 B at 1.82 Å and 4 N at 2.03 Å."}, "C": {"r2SCAN_energy_eV": 0.33, "is": "Ti on a site of B, with a displaced B atom 2.0 Å from it. Nearest to the guest are 4 N at 1.82 to 1.95 Å and 1 B at 1.96 Å."}, "D": {"r2SCAN_energy_eV": 0.55, "is": "Ti 0.3 Å from a site of B, with a displaced B atom 2.0 Å from it. Nearest to the guest are 4 N at 1.79 to 2.05 Å and 1 B at 2.03 Å."}, "E": {"r2SCAN_energy_eV": 0.62, "is": "Ti 0.7 Å from a site of B, with a displaced B atom 1.9 Å from it. Nearest to the guest are 3 N at 1.77 to 1.89 Å, 1 B at 1.88 Å and 2 B at 2.16 to 2.19 Å."}, "F": {"r2SCAN_energy_eV": 0.88, "is": "Ti between the sites. Nearest to the guest are 4 B at 1.80 to 2.02 Å and 6 N at 1.82 to 2.13 Å."}}, "hops": [{"hop": 1, "between": ["A", "D"], "largest_moves": "B by 0.8 Å", "r2SCAN_energies_along_it_eV": [0.0, 0.26, 0.87, 0.66, 0.55]}, {"hop": 2, "between": ["E", "D"], "largest_moves": "B by 0.8 Å", "r2SCAN_energies_along_it_eV": [0.62, 0.83, 1.06, 0.76, 0.55]}, {"hop": 3, "between": ["E", "F"], "largest_moves": "B by 0.8 Å and Ti by 0.5 Å", "r2SCAN_energies_along_it_eV": [0.62, 0.74, 0.99, 1.15, 0.88], "is_the_highest": true}, {"hop": 4, "between": ["F", "B"], "largest_moves": "B by 0.5 Å, Ti by 0.5 Å and B by 0.5 Å", "r2SCAN_energies_along_it_eV": [0.88, 0.93, 0.78, 0.29, 0.0]}], "a_sequence_of_hops_that_repeats": [1, 2, 3, 4, 4, 3, 2, 1], "at_the_highest_saddle": "Nearest to the guest are 3 N at 1.78 to 1.95 Å, 4 B at 1.84 to 2.08 Å and 3 N at 2.17 to 2.20 Å."}, "r2SCAN_as_relaxed_by_sites_in_the_supercell_eV": {"128": 1.13, "432": 1.15, "128, for the larger cell's form and saddle": 1.14}, "structures": {"about": "The cells are the host's r²SCAN ones. The atoms are those within 4.5 Å of the guest, in Å from it, as r²SCAN relaxed them. The saddle needn't lie beside the lowest form.", "space_group": "F-43m (216)", "conventional_cell_ang": [[3.61, 0.0, 0.0], [0.0, 3.61, 0.0], [0.0, 0.0, 3.61]], "supercell_ang": [[0.0, 10.829, 10.829], [10.829, 0.0, 10.829], [10.829, 10.829, 0.0]], "lowest_form": ["Ti 0.00 0.00 0.00", "N -1.17 -0.92 -1.05", "N 1.05 -0.92 1.17", "N 0.99 1.27 -0.99", "N -1.03 1.21 1.04", "B 1.29 -1.15 -1.29", "B -0.24 -1.72 -1.86", "B 1.86 -1.72 0.25", "B -1.93 -1.72 0.02", "B -0.01 -1.72 1.93", "B 1.82 0.40 -1.82", "B -1.86 0.18 1.86", "B -1.92 0.15 -1.84", "B 1.84 0.15 1.92", "B -0.03 2.04 -1.82", "B -1.86 2.01 0.04", "B 1.82 2.04 0.03", "B -0.04 2.01 1.86", "N -0.92 -2.56 0.92", "N 0.93 -2.60 -0.92", "N -2.74 -0.75 0.92", "N -0.92 -0.75 2.74", "N 0.91 -0.81 -2.73", "N 2.73 -0.80 -0.91", "N -0.93 1.05 -2.68", "N 2.68 1.05 0.93", "N -2.74 1.06 -0.89", "N 0.89 1.06 2.74", "N -0.93 2.88 -0.88", "N 0.89 2.88 0.93", "B -0.04 -3.49 0.05", "B -0.05 0.18 -3.61", "B 3.62 0.18 0.05", "B -3.65 0.15 0.02", "B -0.02 0.15 3.65", "B -0.02 3.78 0.02", "N -2.78 -2.61 -0.89", "N 0.89 -2.61 2.78", "N -0.96 -2.62 -2.75", "N 2.75 -2.62 0.96", "N -2.78 -0.76 -2.73", "N 2.73 -0.76 2.78", "N 2.73 1.08 -2.73", "N -2.75 1.06 2.75", "N 0.88 2.90 -2.72", "N 2.72 2.90 -0.88", "N -2.76 2.89 0.92", "N -0.92 2.89 2.76", "B -1.84 -3.48 1.84", "B -1.87 -3.51 -1.79", "B 1.79 -3.51 1.87", "B 1.83 -3.52 -1.83", "B -3.64 -1.66 1.83", "B -1.83 -1.66 3.64", "B -1.87 -1.66 -3.63", "B 3.63 -1.66 1.87", "B -3.67 -1.67 -1.80", "B 1.80 -1.67 3.67", "B 1.82 -1.70 -3.65", "B 3.65 -1.70 -1.82", "B -1.84 1.97 -3.60", "B 3.60 1.97 1.84"], "highest_saddle": ["Ti 0.00 0.00 0.00", "N 0.50 0.39 -1.67", "N -1.68 0.45 0.56", "B -0.84 -1.60 -0.38", "N 0.38 -1.88 0.33", "B 1.38 1.30 -0.64", "B -0.70 1.32 1.40", "B 1.40 -0.65 1.39", "N 0.33 2.11 0.35", "N 2.16 0.24 0.35", "N 0.34 0.24 2.16", "B -0.55 1.19 -2.42", "B -2.42 1.21 -0.52", "N -1.51 -1.73 -1.57", "B 1.30 -0.66 -2.42", "B -2.43 -0.63 1.31", "N -1.46 2.06 -1.45", "B -0.58 -2.59 1.34", "B 1.33 -2.60 -0.59", "N 2.16 -1.58 -1.46", "N -1.46 -1.57 2.16", "B -0.58 3.00 -0.57", "B 3.08 -0.69 -0.57", "B -0.58 -0.68 3.08", "N 2.21 2.12 -1.49", "B -2.37 -0.66 -2.37", "N -1.51 2.14 2.25", "N 2.17 -1.59 2.18", "B 1.25 2.99 1.27", "B 3.08 1.17 1.28", "B 1.26 1.17 3.08", "N -3.25 0.24 -1.43", "N -1.45 0.24 -3.25", "B -0.54 -2.56 -2.44", "B -2.48 -2.55 -0.54", "N 0.35 -1.58 -3.27", "N -3.28 -1.56 0.36", "N 2.15 2.05 2.16", "N -1.49 -3.41 0.36", "N 0.37 -3.44 -1.49", "N 0.35 2.09 -3.30", "N -3.32 2.10 0.36", "N 2.19 0.24 -3.30", "N -3.32 0.25 2.21", "B 1.25 2.99 -2.39", "B -2.41 3.01 1.27", "B 3.09 1.15 -2.39", "N 0.35 -3.42 2.19", "N 2.19 -3.43 0.35", "B -2.41 1.16 3.11", "N 0.34 3.87 -1.46", "B 3.08 -2.50 1.24", "B 1.24 -2.49 3.09", "N -1.48 3.87 0.36", "N 3.95 0.24 -1.46", "N -1.47 0.24 3.96", "B -0.55 -0.67 -4.17", "B -4.18 -0.66 -0.55", "N 3.96 -1.57 0.35", "N 0.34 -1.57 3.96", "B 3.09 2.99 -0.55", "B -0.56 3.00 3.11", "B -0.55 -4.32 -0.57", "B 3.08 -0.65 3.09", "N 2.15 3.86 0.35", "N 0.34 3.87 2.17", "B -2.37 2.96 -2.36", "N 3.96 2.05 0.35", "N 0.34 2.05 3.97"]}, "warnings_in_any_run_including_those_set_aside": {"cutoff_below_recommended": "The cutoff of 420 eV is below the recommended 500 eV.", "changed_spin": "The magnetic moment of an atom or the cell changed by 0.2 Bohr magnetons between two SCF runs.", "changed_orbitals": "An atom's p, d or f electrons moved to other orbitals or atoms between two SCF runs.", "neb_end_point": "The last end point is at least 0.537 eV higher than another geometry on the same side of the energy maximum, so the barrier from this end point is underestimated.", "neb_electronic_states": "The barrier may be based on energies from two different electronic states.", "lost_moment": "An atom or the cell lost its initial magnetic moment."}, "run_times": ["a first look at one charge, with several r²SCAN relaxations side by side, in our DFT code (129 atoms): 231 s on 16 vCPUs (AMD EPYC).", "a stretch of the search, which is many r²SCAN relaxations and elastic bands, in our DFT code, 4 runs (129 to 433 atoms): 1,851 to 7,561 s each on 16 vCPUs (AMD EPYC).", "r²SCAN single point, in our DFT code, 2 runs (129 atoms): 19 to 20 s each on 16 vCPUs (AMD EPYC).", "r²SCAN single point, at the higher cutoff and on the finer mesh, in our DFT code, 3 runs (433 atoms): 82 to 101 s each on 16 vCPUs (AMD EPYC).", "relaxations in r²SCAN and then in HSE06, in our DFT code (129 atoms): 94 s on 16 vCPUs (AMD EPYC).", "elastic bands in r²SCAN and then in HSE06, with their ends' relaxations, in our DFT code, 2 runs (129 atoms): 286 to 293 s each on 16 vCPUs (AMD EPYC).", "HSE06 single point, in our DFT code (129 atoms): 22 s on 16 vCPUs (AMD EPYC).", "r²SCAN single points that test a closed shell against spin-polarised states, in our DFT code (433 atoms): 289 s on 16 vCPUs (AMD EPYC).", "r²SCAN and HSE06 single points that test a closed shell against spin-polarised states, in our DFT code, 2 runs (129 atoms): 258 to 288 s each on 16 vCPUs (AMD EPYC)."]}